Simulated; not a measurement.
{"formula": "La5Pb3", "space_group": "P6_3/mcm", "property": "Bader charges", "method": {"name": "r²SCAN, with Bader's analysis of the density", "program": "our DFT code", "known_error": "In our tests on over 100 crystals, our DFT code's and VASP's mean charges of an element differed by 0.01 e in the median, and by about 0.3 e at most, in perchlorates, where our DFT code's match a calculation with all the electrons."}, "notes": ["Sites are numbered by element in the order of the structure's list, and are given only where an element's atoms differ by 0.05 e or more.", "A Bader charge is not an oxidation state: in a salt it's usually smaller, and in an alloy it also counts how the atoms share the space.", "Our own script averages the atoms' charges, and gives any maximum of the density on a bond between two like atoms of a non-metal or metalloid to those atoms.", "Electrons between the atoms, as in an electride, count as an atom's unless the density has a maximum there.", "The values leave out spin–orbit coupling.", "The remaining notes are on the crystal's structure and ground state.", "r²SCAN can give a metal moments that are too large, or that the real one lacks, and can choose the wrong order."], "values": {"mean_charges_e": {"La": 1.17, "Pb": -1.95}, "charges_of_unlike_sites_e": {"La1": 1.12, "La2": 1.2}, "mean_basin_volumes_Å3": {"La": 29.4, "Pb": 45.9}}, "structure": {"cell": {"a": 9.717, "c": 6.962}, "sites": [["La", "4d", "1/3", "2/3", 0], ["La", "6g", 0.2611, 0, 0.25], ["Pb", "6g", 0.6175, 0, 0.25]], "relaxed_in": "r²SCAN", "starting_structure": "a calculated one from the Materials Project"}, "ground_state": {"method": "r²SCAN", "program": "our DFT code", "energy_above_hull_meV_per_atom": 0, "magnetic_order": "ferromagnetic"}, "run_times": {"this_property": ["Our DFT code, r²SCAN single point with Bader charges (16 atoms, 175 k-points, spin-polarised): 40 s on 16 vCPUs (AMD EPYC)."]}}